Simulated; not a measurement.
{"formula": "CeMnI6", "space_group": "P-31m", "property": "Bader charges", "method": {"name": "r²SCAN+U+rVV10 (U = 1.7 eV on Mn), with Bader's analysis of the density", "program": "our DFT code", "known_error": "In our tests on over 100 crystals, our DFT code's and VASP's mean charges of an element differed by 0.01 e in the median, and by about 0.3 e at most, in perchlorates, where our DFT code's match a calculation with all the electrons."}, "notes": ["A Bader charge is not an oxidation state: in a salt it's usually smaller, and in an alloy it also counts how the atoms share the space.", "Our own script averages the atoms' charges, and gives any maximum of the density on a bond between two like atoms of a non-metal or metalloid to those atoms.", "The values leave out spin–orbit coupling.", "The remaining notes are on the crystal's structure and ground state.", "r²SCAN leaves the 4f electron of trivalent Ce at the Fermi level, which can make an insulator a metal. A partly filled 4f shell has several states in r²SCAN, and a calculation can end in one that is up to 0.1 eV per atom above the lowest.", "In our tests on five chlorides and bromides, the gap in r²SCAN with a U was up to 1.5 eV too narrow.", "With spin–orbit coupling a gap in r²SCAN+U+rVV10 is usually too narrow, so it needn't be nearer the real one than the gap without.", "r²SCAN+U+rVV10 can choose the wrong magnetic order, or give one to a crystal that really has none."], "caution": "The crystal's structure or ground state is in some doubt; see the notes after the results.", "structure": {"cell": {"a": 7.246, "c": 7.181}, "sites": [["Ce", "1a", 0, 0, 0], ["Mn", "1b", 0, 0, 0.5], ["I", "6k", 0.3262, 0, 0.2616]], "relaxed_in": "r²SCAN+U+rVV10 (U = 1.7 eV on Mn)", "starting_structure": "a calculated one from the Alexandria database"}, "values": {"mean_charges_e": {"Ce": 1.83, "Mn": 1.18, "I": -0.5}, "mean_basin_volumes_Å3": {"Ce": 20.2, "Mn": 13.5, "I": 48.4}}, "ground_state": {"method": "r²SCAN+U+rVV10", "program": "our DFT code", "energy_above_hull_meV_per_atom": 61, "magnetic_order": "ferromagnetic", "kind_of_order_is_decided_in_this_method": false}, "notes_on_the_results": {"notes": ["The remaining notes are on the crystal's structure and ground state.", "The crystal's relaxation began in space group C2/m with 8 atoms in the primitive cell, and ended within 0.03 Å of the higher symmetry of space group P-31m.", "Another structure of this formula, one built by analogy with a form of BaUI₆, in space group C2/c, lies 17 meV per atom below the crystal.", "The magnetic order is undecided, since the lowest states are too close to rank with confidence. The spins lie 7.2 Å or more apart and hardly couple, so they would be paramagnetic at all but the lowest temperatures.", "Its Ce comes out tetravalent, with no moment, which is doubtful in a compound without N, O, F or Cl: in our tests Ce was trivalent in all 30 such compounds that had a gap and a measured structure, though most of their formulas ask for that. So the real crystal, if it exists, may have moments on Ce, and then a narrower gap or none, whatever the method's usual error."]}, "run_times": {"this_property": ["Our DFT code, r²SCAN+U+rVV10 single point with Bader charges (8 atoms, 160 k-points, spin-polarised): 90 s on 16 vCPUs (Intel Xeon)."]}}